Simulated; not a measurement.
{"formula": "Cu2GeS3", "space_group": "Cc", "property": "relaxed structure and ground state", "method": {"name": "r²SCAN", "program": "VASP 6.6.1", "in_general": "The crystal is relaxed with density functional theory in VASP, a plane-wave PAW code, using r²SCAN, a meta-GGA functional, with spin. DFT starts from a learned potential's guess (PET-MAD or PET-OMat) where that lies near the starting structure, and from the starting structure too where the guess goes far. A few collinear magnetic orders are tried wherever a moment survives, and the relaxation keeps the starting symmetry unless such an order lowers it. All this is at 0 K, for perfectly ordered crystals, without zero-point energy, spin–orbit coupling, a Hubbard U or long-range dispersion forces. VASP gives the energies, forces and stresses, and our own optimiser moves the atoms and the cell, with the stress corrected for the finite cutoff."}, "values": {"volume_Å3_per_atom": 18.28, "density_g_per_cm3": 4.48, "formation_energy_eV_per_atom": -0.414, "cohesive_energy_eV_per_atom": 3.82, "band_gap_eV": 0.41, "least_direct_gap_eV": 0.41, "magnetic_order": "none"}, "structure": {"cell": {"a": 6.423, "b": 11.213, "c": 6.442, "beta": 108.99}, "sites": [["Cu", "4a", 0, 0.0845, 0], ["Cu", "4a", 0.0046, 0.2522, 0.4989], ["Ge", "4a", 0.0202, 0.4124, 0.0182], ["S", "4a", 0.3797, 0.0824, 0.1324], ["S", "4a", 0.3808, 0.2474, 0.6258], ["S", "4a", 0.3845, 0.4153, 0.1243]], "relaxed_in": "r²SCAN", "starting_structure": "a calculated one from the Materials Project", "before_relaxation": {"space_group": "Cc", "cell": {"a": 6.418, "b": 11.203, "c": 6.44, "beta": 109.07}, "sites": [["Cu", "4a", 0, 0.085, 0], ["Cu", "4a", 0.0053, 0.2519, 0.5002], ["Ge", "4a", 0.0206, 0.4126, 0.0192], ["S", "4a", 0.3801, 0.0823, 0.1335], ["S", "4a", 0.3818, 0.2471, 0.6272], ["S", "4a", 0.3846, 0.4156, 0.1247]]}}, "notes_on_the_results": {"notes": ["Relaxed Cu₂GeS₃: space group Cc, 12 atoms in the primitive cell, 18.28 Å³ per atom, 4.48 g/cm³", "Neighbours: Cu1 has 4 S (2 at 2.28, 1 at 2.29 and 1 at 2.31 Å) [CuS₄ tetrahedron]. Cu2 has 4 S at 2.27 to 2.30 Å [CuS₄ tetrahedron]. Ge has 4 S (2 at 2.21, 1 at 2.33 and 1 at 2.35 Å) [GeS₄ tetrahedron, angles 105 to 114°]. S1 has 2 Cu at 2.30 and 2.31 Å and 2 Ge at 2.33 and 2.35 Å. S2 has 1 Ge at 2.21 Å and 3 Cu (1 at 2.27, 1 at 2.28 and 1 at 2.29 Å). S3 has 1 Ge at 2.21 Å and 3 Cu (2 at 2.28 and 1 at 2.29 Å). The shortest Cu–Ge distance is 3.59 Å, Cu–Cu 3.67 Å and Ge–Ge 3.77 Å.", "Formation energy: −0.414 eV per atom, from fcc Cu (space group Fm-3m), Ge (space group Fd-3m) and orthorhombic S₈ (space group Fddd).", "Magnetism: no moments survive from a start with parallel spins.", "Band gap (r²SCAN): 0.41 eV, direct, at Γ."]}, "run_times": {"this_calculation": ["VASP, r²SCAN single point (12 atoms, 3×3×3 k-mesh, spin-polarised, light settings): 2.5 min on 4 vCPUs (Intel Xeon).", "VASP, r²SCAN single point, 2 runs (12 atoms): 88 s (96 k-points) and 98 s (128 k-points) on 16 vCPUs (AMD EPYC).", "The learned potential PET-OMat, finite-difference Hessian to precondition DFT's relaxation (12 atoms): 7 s on 4 vCPUs (AMD EPYC).", "VASP, r²SCAN relaxation (12 atoms, 45 k-points, 2 steps): 3.1 min on 16 vCPUs (AMD EPYC).", "VASP, r²SCAN single point with band energies (12 atoms, 96 k-points, bands at 213 k-points): 8.4 min on 16 vCPUs (AMD EPYC).", "Together these used 4.1 vCPU-hours."]}}